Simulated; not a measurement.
{"formula": "SeO2", "space_group": "P4_2/mbc", "property": "effective masses", "method": {"name": "r²SCAN+rVV10 without spin–orbit coupling or phonons, as the bare bands' conductivity masses, averaged over each edge's carriers at 300 K", "program": "The DFT code and BoltzTraP2 26.3.1", "known_error": "In our tests against HSE06 with spin–orbit coupling, r²SCAN's mean masses were 8% off for the electrons of 12 semiconductors and 13% off for the holes of nine, which were mostly too light."}, "notes": ["A carrier's mass is the harmonic mean over directions.", "The distance to the next band is the least at one k-point, among the states within 0.1 eV of the edge.", "The remaining notes are on the crystal's structure and ground state.", "The gap in r²SCAN+rVV10 is typically 20 to 30% too narrow, by our tests."], "structure": {"cell": {"a": 8.283, "c": 5.065}, "sites": [["Se", "8h", 0.1352, 0.207, 0], ["O", "8g", 0.3622, 0.8622, 0.25], ["O", "8h", 0.0586, 0.8278, 0]], "relaxed_in": "r²SCAN+rVV10", "starting_structure": "a measured one from the Crystallography Open Database"}, "values": {"electron_mass_mₑ": 0.73, "electron_masses_by_direction_mₑ": {"in the ab plane": 1.3, "along c": 0.38}, "electron_density_of_states_mass_mₑ": 1.5, "effective_density_of_conduction_states_at_300_K_per_cm3": 4.5e+19, "conduction_bottom_at": "M", "distance_to_the_next_conduction_band_eV": 0.0, "hole_mass_mₑ": 1.7, "hole_masses_by_direction_mₑ": {"in the ab plane": 1.6, "along c": 2.0}, "hole_density_of_states_mass_mₑ": 2.7, "effective_density_of_valence_states_at_300_K_per_cm3": 1.1e+20, "valence_top_at": "Z", "distance_to_the_next_valence_band_eV": 0.0}, "ground_state": {"method": "r²SCAN+rVV10", "program": "dft", "energy_above_hull_meV_per_atom": 0, "magnetic_order": "none"}, "notes_on_the_results": {"notes": ["Two bands meet at the conduction bottom.", "Two bands meet at the valence top."]}, "run_times": {"this_property": ["r²SCAN+rVV10 single point with band energies, 6 runs (24 atoms, 24 k-points): from 16 s (bands at 26 k-points) to 62 s (bands at 320 k-points) on 16 vCPUs, summing to 3.8 min.", "BoltzTraP2, band interpolation and Boltzmann transport (24 atoms, 10 bands, 427 irreducible k-points): 12 s on 4 vCPUs (Intel Xeon).", "Together these used 61 vCPU-minutes."]}}